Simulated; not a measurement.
{"formula": "KGeH3", "space_group": "P2_1/m", "property": "point defect", "of": {"defect": "Al on Ge's site"}, "method": {"name": "HSE06 supercell at one k-point, with the atoms held where r²SCAN left them after a search in PBEsol, and corrected for its size", "program": "VASP 6.6.1, with our DFT code for the band gap and the permittivities, and pydefect 0.10.1 for the correction"}, "notes": ["Charges from +1 to −1 were calculated, in a supercell of 60 atoms whose images lie 10.7 Å apart. There, at one mean-value k-point, away from Γ, VASP relaxed nine defect structures with PBEsol, and then, with r²SCAN, the best at each charge that the defect held. A relaxation stops, often at its first step in the second functional, once it is predicted to gain under 4 meV more in the first or 8 meV in the second, and that gain is counted. One that runs out of steps may have up to 50 meV left. The size correction (after Kumagai and Oba) uses a static permittivity of 5.8 to 7.5 by axis.", "Only the nearest neighbours are listed, so longer bonds may be left out.", "The remaining notes are on the crystal's structure and ground state.", "The gap in r²SCAN is typically 20 to 30% too narrow, by our tests."], "caution": "Some of these results are doubtful; see the notes after them.", "values": {"host_band_gap_eV": 3.11, "stable_charges": [1, -1], "further_charges_may_be_stable": true, "transition_levels": [{"charges": "+1/-1", "above_valence_band_eV": 2.14, "below_conduction_band_eV": 0.97}]}, "structure": {"cell": {"a": 4.789, "b": 5.369, "c": 6.956, "beta": 110.13}, "sites": [["K", "2e", 0.1412, 0.25, 0.2529], ["Ge", "2e", 0.3817, 0.25, 0.8195], ["H", "2e", 0.7221, 0.25, 0.8363], ["H", "4f", 0.3018, 0.0346, 0.649]], "relaxed_in": "r²SCAN", "starting_structure": "a calculated one, made by putting other elements into a structure from the Materials Project or the Crystallography Open Database and relaxing it with the learned potential PET-OMat"}, "ground_state": {"method": "r²SCAN", "program": "our DFT code", "energy_above_hull_meV_per_atom": 0, "magnetic_order": "none"}, "notes_on_the_results": {"notes": ["VASP then ran HSE06 on three of the defect's structures and on the perfect cell, with the atoms held. Those are the states that were stable in r²SCAN or might become so, and the hybrid hasn't tested any other charge. The valence-band top is the perfect cell's highest level, moved by r²SCAN's step from its k-point to the true top, and the gap of 3.1 eV is HSE06's by our DFT code.", "As the Fermi level rises through the gap, the defect's charge goes from +1 to −1. (+1/−1) lies 2.14 eV above the valence-band top and 0.97 eV below the conduction-band bottom. It takes more than one electron at once, but there the charge 0 lies 0.01 eV higher, so near that a negative U isn't shown.", "Counting from the valence-band top, the study from r²SCAN's energies, in the same gap, has (+1/0) at 1.94 eV; (0/−1) at 2.12 eV.", "At a charge of −1, it has 3 H at 1.70 Å, where Ge had 3 H at 1.60 Å. At a charge of +1, it has 3 H at 1.60 to 1.62 Å, where Ge had 3 H at 1.60 Å, and lies 0.5 Å off the site, and 2 H atoms have moved 1.6 to 1.8 Å off their sites.", "At a charge of −1 at least one starting structure didn't settle, or rearranged the whole cell, and is left out.", "HSE06 often makes so wide a gap too narrow, by a few tenths of an eV or, in the widest, by over 2 eV, so levels may lie further from one edge or both than is given, and one just inside the true gap may be missed.", "Another form of this crystal is 3 meV per atom lower, so this one may be unstable to a distortion that this supercell can't hold."], "on_the_method": {"known_error": "Twenty donors' levels were 0.13 eV from measured ones on average, but the eight deeper than 0.1 eV were 0.3 off and the worst 1.2."}}, "run_times": {"this_property": ["Our DFT code, r²SCAN single point, 2 runs (10 atoms): 7 s (60 k-points) and 13 s (216 k-points) on 4 vCPUs (Intel Xeon).", "Our DFT code, HSE06 single point (10 atoms, 60 k-points): 35 s on 16 vCPUs (Intel Xeon).", "Our DFT code, r²SCAN single point with band energies (10 atoms, 126 k-points, bands at 4 k-points): 11 s on 4 vCPUs (Intel Xeon).", "Our DFT code, r²SCAN DFPT Γ-point phonons, permittivity and Born charges with their ground state (10 atoms, 90 k-points, further k-points of its own for the field's response): 31 s on 16 vCPUs (Intel Xeon).", "pydefect, finite-size charge corrections, 10 runs: 2 to 3 s each on 4 vCPUs (Intel Xeon), summing to 21 s.", "Its runs, timed or not, include those on the perfect crystal, and the semilocal search for the defect's structures."]}}